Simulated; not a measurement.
{"series": "A free film of polar orthorhombic (Pca2₁) Hf0.5Zr0.5O2 with (111) faces, 5 layers of cations thick, bare", "what_changes": "the strain", "about": "These values are gathered from the members' own records, and the series may have further members that aren't given here. A pair of members is compared in the methods that have both. The methods disagree on it if two put it in opposite orders, each by more than any stated margin, and it's otherwise too close to tell if one is within that margin. Signs are counted likewise. A percentage is null where the mean size is within the margin. Agreement between methods doesn't show that they're right.", "quantities": [{"quantity": "the film's energy over the compound's usual crystal, in meV per cation", "methods_and_checks": ["Single points, in VASP unless another code is named, on r²SCAN+rVV10 structures that the learned potential PET-MAD searched, at 0 K with static nuclei. One-shot HSE06 is HSE06's energy and levels on r²SCAN+rVV10's orbitals, without self-consistency. r²SCAN+rVV10's bare surface energies, as means over Wulff shapes, against 17 measured on oxides, nearly all by calorimetry on powders: 28% off on average (our mark is 25%), and 7 are too large in size; the changes between them are 79% off (mark 50%), and 37 of 49 go the right way. This missed our marks. The measurements disagree too: monoclinic ZrO2 has 3.45 J/m² by its heat of solution (Radha et al., 2009), and 1.93 by that of adsorbing water (Drazin and Castro, 2015). r²SCAN+rVV10's shifts of the outer atoms, against 18 from diffraction on TiO2, Al2O3, MgO and ZnO: 64% off on average (our mark is 40%), and 12 are too large in size; 16 of 18 have the right sign. This missed our marks. A search with twice the effort, from another seed, found a lower form, by over 0.02 J/m², in 0 of 40 bare films that keep their phase. The largest gain was 0.00 J/m², or 0% of their mean surface energy. The records give the forms so found, but a film with no such start may have missed as much."], "members": [{"member": "at -3% biaxial strain", "note": "It has left its phase, as it was cut, and its middle fits the tetragonal (P4₂/nmc) crystal.", "r²SCAN+rVV10": 479.9, "r²SCAN": 439.9, "PBEsol": 410.4, "LDA": 435.2, "one-shot HSE06": 418.3}, {"member": "at -1.5% biaxial strain", "note": "A film that we count as having left this phase is 0.03 J/m² lower in r²SCAN+rVV10. Its faces have over 11 μC/cm² of uncancelled charge.", "r²SCAN+rVV10": 501.1, "r²SCAN": 451.8, "PBEsol": 427.3, "LDA": 467.2, "one-shot HSE06": 423.2}, {"member": "at its crystal's own lattice", "note": "Its faces have over 11 μC/cm² of uncancelled charge.", "r²SCAN+rVV10": 509.6, "r²SCAN": 455.1, "PBEsol": 437.7, "LDA": 493.8, "one-shot HSE06": 433.1}, {"member": "at +1.5% biaxial strain", "note": "Its faces have over 11 μC/cm² of uncancelled charge.", "r²SCAN+rVV10": 547.2, "r²SCAN": 488.1, "PBEsol": 473.6, "LDA": 542.2, "one-shot HSE06": 469.8}, {"member": "at +3% biaxial strain", "note": "Its faces have over 11 μC/cm² of uncancelled charge.", "r²SCAN+rVV10": 601.9, "r²SCAN": 538.6, "PBEsol": 524.9, "LDA": 602.6, "one-shot HSE06": 522.1}, {"member": "with its lattice free", "note": "Its faces have over 11 μC/cm² of uncancelled charge.", "r²SCAN+rVV10": 499.9, "r²SCAN": 449.3, "PBEsol": 426.9, "LDA": 471.1, "one-shot HSE06": 422.1}], "agreement": {"margin": 3.0, "all methods": {"on_each_member's_sign": {"agree": 6, "disagree": 0}, "on_each_pair's_order": {"agree": 14, "disagree": 0, "too_close_to_tell": 1}}, "r²SCAN against r²SCAN+rVV10": {"on_each_member's_sign": {"agree": 6, "disagree": 0}, "on_each_pair's_order": {"agree": 14, "disagree": 0, "too_close_to_tell": 1}, "mean_difference": -52.8, "mean_absolute_difference_as_percent_of_the_mean_size": 10.1, "mean_absolute_difference_in_changes_between_members_as_percent_of_their_mean_size": 19.7}, "PBEsol against r²SCAN+rVV10": {"on_each_member's_sign": {"agree": 6, "disagree": 0}, "on_each_pair's_order": {"agree": 14, "disagree": 0, "too_close_to_tell": 1}, "mean_difference": -73.1, "mean_absolute_difference_as_percent_of_the_mean_size": 14.0, "mean_absolute_difference_in_changes_between_members_as_percent_of_their_mean_size": 5.8}, "LDA against r²SCAN+rVV10": {"on_each_member's_sign": {"agree": 6, "disagree": 0}, "on_each_pair's_order": {"agree": 14, "disagree": 0, "too_close_to_tell": 1}, "mean_difference": -21.2, "mean_absolute_difference_as_percent_of_the_mean_size": 4.1, "mean_absolute_difference_in_changes_between_members_as_percent_of_their_mean_size": 43.0}, "one-shot HSE06 against r²SCAN+rVV10": {"on_each_member's_sign": {"agree": 6, "disagree": 0}, "on_each_pair's_order": {"agree": 14, "disagree": 0, "too_close_to_tell": 1}, "mean_difference": -75.2, "mean_absolute_difference_as_percent_of_the_mean_size": 14.4, "mean_absolute_difference_in_changes_between_members_as_percent_of_their_mean_size": 12.6}}}, {"quantity": "the film's gap, in eV", "methods_and_checks": ["Single points, in VASP unless another code is named, on r²SCAN+rVV10 structures that the learned potential PET-MAD searched, at 0 K with static nuclei. One-shot HSE06 is HSE06's energy and levels on r²SCAN+rVV10's orbitals, without self-consistency. The crystals' ionisation energies in HSE06, one-shot or self-consistent, against 9 from photoemission on oxides and GaN: 7% off on average (our mark is 10%), and 3 are too large in size; the changes between them are 71% off (mark 50%), and 24 of 27 go the right way. This missed our marks. A search with twice the effort, from another seed, found a lower form, by over 0.02 J/m², in 0 of 40 bare films that keep their phase. The largest gain was 0.00 J/m², or 0% of their mean surface energy. The records give the forms so found, but a film with no such start may have missed as much. One-shot gaps are wider than self-consistent ones by 10% in TiO2, 32% in CeO2, and within 5% of them in our other compounds that had both."], "members": [{"member": "at -3% biaxial strain", "note": "It has left its phase, as it was cut, and its middle fits the tetragonal (P4₂/nmc) crystal.", "r²SCAN+rVV10": 4.39, "one-shot HSE06": 5.64}, {"member": "at -1.5% biaxial strain", "note": "A film that we count as having left this phase is 0.03 J/m² lower in r²SCAN+rVV10. Its faces have over 11 μC/cm² of uncancelled charge.", "r²SCAN+rVV10": 2.76, "one-shot HSE06": 3.97}, {"member": "at its crystal's own lattice", "note": "Its faces have over 11 μC/cm² of uncancelled charge.", "r²SCAN+rVV10": 2.81, "one-shot HSE06": 4.02}, {"member": "at +1.5% biaxial strain", "note": "Its faces have over 11 μC/cm² of uncancelled charge.", "r²SCAN+rVV10": 3.14, "one-shot HSE06": 4.34}, {"member": "at +3% biaxial strain", "note": "Its faces have over 11 μC/cm² of uncancelled charge.", "r²SCAN+rVV10": 3.75, "one-shot HSE06": 4.95}, {"member": "with its lattice free", "note": "Its faces have over 11 μC/cm² of uncancelled charge.", "r²SCAN+rVV10": 2.76, "one-shot HSE06": 3.98}], "agreement": {"margin": 0.05, "one-shot HSE06 against r²SCAN+rVV10": {"on_each_member's_sign": {"agree": 6, "disagree": 0}, "on_each_pair's_order": {"agree": 12, "disagree": 0, "too_close_to_tell": 3}, "mean_difference": 1.22, "mean_absolute_difference_as_percent_of_the_mean_size": 37.2, "mean_absolute_difference_in_changes_between_members_as_percent_of_their_mean_size": 2.7}}}, {"quantity": "the vacuum's level beside the polarisation's negative face, over that beside its positive one, in eV", "methods_and_checks": ["Single points, in VASP unless another code is named, on r²SCAN+rVV10 structures that the learned potential PET-MAD searched, at 0 K with static nuclei. One-shot HSE06 is HSE06's energy and levels on r²SCAN+rVV10's orbitals, without self-consistency. It hasn't been checked against measurements. A search with twice the effort, from another seed, found a lower form, by over 0.02 J/m², in 0 of 40 bare films that keep their phase. The largest gain was 0.00 J/m², or 0% of their mean surface energy. The records give the forms so found, but a film with no such start may have missed as much."], "members": [{"member": "at -3% biaxial strain", "note": "It has left its phase, as it was cut, and its middle fits the tetragonal (P4₂/nmc) crystal.", "r²SCAN+rVV10": -0.37, "r²SCAN": -0.37, "PBEsol": -0.35, "LDA": -0.35}, {"member": "at -1.5% biaxial strain", "note": "A film that we count as having left this phase is 0.03 J/m² lower in r²SCAN+rVV10. Its faces have over 11 μC/cm² of uncancelled charge.", "r²SCAN+rVV10": 2.16, "r²SCAN": 2.16, "PBEsol": 1.96, "LDA": 1.98}, {"member": "at its crystal's own lattice", "note": "Its faces have over 11 μC/cm² of uncancelled charge.", "r²SCAN+rVV10": 1.9, "r²SCAN": 1.91, "PBEsol": 1.73, "LDA": 1.74}, {"member": "at +1.5% biaxial strain", "note": "Its faces have over 11 μC/cm² of uncancelled charge.", "r²SCAN+rVV10": 1.28, "r²SCAN": 1.29, "PBEsol": 1.16, "LDA": 1.16}, {"member": "at +3% biaxial strain", "note": "Its faces have over 11 μC/cm² of uncancelled charge.", "r²SCAN+rVV10": 0.53, "r²SCAN": 0.53, "PBEsol": 0.47, "LDA": 0.47}, {"member": "with its lattice free", "note": "Its faces have over 11 μC/cm² of uncancelled charge.", "r²SCAN+rVV10": 2.1, "r²SCAN": 2.1, "PBEsol": 1.91, "LDA": 1.92}], "agreement": {"margin": 0.05, "all methods": {"on_each_member's_sign": {"agree": 6, "disagree": 0}, "on_each_pair's_order": {"agree": 14, "disagree": 0, "too_close_to_tell": 1}}, "r²SCAN against r²SCAN+rVV10": {"on_each_member's_sign": {"agree": 6, "disagree": 0}, "on_each_pair's_order": {"agree": 15, "disagree": 0}, "mean_difference": 0.00333, "mean_absolute_difference_as_percent_of_the_mean_size": 0.2, "mean_absolute_difference_in_changes_between_members_as_percent_of_their_mean_size": 0.4}, "PBEsol against r²SCAN+rVV10": {"on_each_member's_sign": {"agree": 6, "disagree": 0}, "on_each_pair's_order": {"agree": 14, "disagree": 0, "too_close_to_tell": 1}, "mean_difference": -0.12, "mean_absolute_difference_as_percent_of_the_mean_size": 9.1, "mean_absolute_difference_in_changes_between_members_as_percent_of_their_mean_size": 8.6}, "LDA against r²SCAN+rVV10": {"on_each_member's_sign": {"agree": 6, "disagree": 0}, "on_each_pair's_order": {"agree": 15, "disagree": 0}, "mean_difference": -0.113, "mean_absolute_difference_as_percent_of_the_mean_size": 8.6, "mean_absolute_difference_in_changes_between_members_as_percent_of_their_mean_size": 7.8}}}, {"quantity": "the polar shift in the film's middle, as a percentage of the crystal's", "methods_and_checks": ["Single points, in VASP unless another code is named, on r²SCAN+rVV10 structures that the learned potential PET-MAD searched, at 0 K with static nuclei. One-shot HSE06 is HSE06's energy and levels on r²SCAN+rVV10's orbitals, without self-consistency. It hasn't been checked against measurements. A search with twice the effort, from another seed, found a lower form, by over 0.02 J/m², in 0 of 40 bare films that keep their phase. The largest gain was 0.00 J/m², or 0% of their mean surface energy. The records give the forms so found, but a film with no such start may have missed as much."], "members": [{"member": "at -3% biaxial strain", "note": "It has left its phase, as it was cut, and its middle fits the tetragonal (P4₂/nmc) crystal."}, {"member": "at -1.5% biaxial strain", "note": "A film that we count as having left this phase is 0.03 J/m² lower in r²SCAN+rVV10. Its faces have over 11 μC/cm² of uncancelled charge.", "r²SCAN+rVV10": 73.0}, {"member": "at its crystal's own lattice", "note": "Its faces have over 11 μC/cm² of uncancelled charge.", "r²SCAN+rVV10": 75.0}, {"member": "at +1.5% biaxial strain", "note": "Its faces have over 11 μC/cm² of uncancelled charge.", "r²SCAN+rVV10": 73.0}, {"member": "at +3% biaxial strain", "note": "Its faces have over 11 μC/cm² of uncancelled charge.", "r²SCAN+rVV10": 66.0}, {"member": "with its lattice free", "note": "Its faces have over 11 μC/cm² of uncancelled charge.", "r²SCAN+rVV10": 77.0}]}]}